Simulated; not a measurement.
{"formula": "LiSr3TaO6", "space_group": "R-3c", "property": "band gap's change with temperature", "method": {"name": "the non-adiabatic theory of Allen, Heine and Cardona, with r²SCAN's electrons and harmonic phonons from displaced atoms in a supercell", "program": "VASP 6.6.1, with our DFT code for the Born charges, the electronic permittivity and the expansion's effect on the gap; UPET 0.3.1 for the learned potentials; phonopy 4.13.0 to test the phonons; and our own scripts for the force constants, the longest polar waves, Fröhlich's estimate and the expansion", "known_error": "In our tests on tetrahedral group IV, III–V and II–VI semiconductors, 12 slopes near 300 K were typically 12% off measurement, mostly too gentle, and 15 zero-point shifts 40% off (most against the values in Miglio et al., arXiv:2011.12765), mostly too large in size, but other crystals may err far more: in LiH the method missed nearly all of the gap's measured fall from 0 to 300 K."}, "notes": ["Each shift, and each change of the cell, is from the static crystal, whose atoms are at rest. A band edge's shift is positive upward in energy. The edges' wave vectors are the ground state's, and a real or warm crystal may order its valleys otherwise. Excitons, spin–orbit coupling and the phonons' anharmonicity are left out.", "The thermal expansion is by the quasi-harmonic approximation to first order, in the learned potential PET-OMAD, on a structure that the potential relaxed and DFT didn't. Its strains are put on the cell that is given, and DFT gives their effect on the gap.", "Such potentials' expansions are typically 10 to 20% off measurement, and sometimes far more, and they often err on which axis expands more.", "The phonons were calculated in one supercell, of 88 atoms and with one wave vector for its electrons, and interpolated to a mesh of 12×12×12, with a correction for longer polar waves.", "A broadening of the levels by 20 meV leaves the polar phonons' part of the slope unsure by about 20%, and usually too steep.", "With Ta, spin–orbit coupling can change an edge and its shift.", "Fröhlich's binding, αħω, is what the field of the polar phonons alone would give a carrier at its band edge, and is only for comparison. Its mass is the square of the mean of √m over directions and over the edge's bands, a polar phonon's energy from the edge.", "A band edge's k is in the reciprocal vectors of the cell that is given.", "The remaining notes are on the crystal's structure and ground state.", "In a wide-gap oxide of Ti, V, Nb, Ta, Mo or W, the gap in r²SCAN is typically 0 to 15% below the measured edge of absorption, by our tests."], "caution": "Some of these results are doubtful; see the notes after them.", "structure": {"cell": {"a": 9.81, "c": 11.176}, "sites": [["Li", "6a", 0, 0, 0.25], ["Sr", "18e", 0.3521, 0, 0.25], ["Ta", "6b", 0, 0, 0], ["O", "36f", 0.0246, 0.1761, 0.3957]], "relaxed_in": "r²SCAN", "starting_structure": "a calculated one from the Materials Project"}, "values": {"slope_at_300_K_meV_per_K": null, "zero_point_shift_meV": null, "shift_at_300_K_meV": null, "change_from_0_to_300_K_meV": null, "band_gap_at_300_K_in_r²SCAN_eV": null, "by_vibrations_at_a_fixed_lattice": {"slope_at_300_K_meV_per_K": -0.7, "zero_point_shift_meV": -559, "shift_at_300_K_meV": -665}, "valence_edge_at_a_fixed_lattice": {"at": "the zone-boundary point k = (0.5, 0.5, 0)", "slope_at_300_K_meV_per_K": 0.39, "zero_point_shift_meV": 325, "shift_at_300_K_meV": 381}, "conduction_edge_at_a_fixed_lattice": {"at": "the zone-boundary point k = (0.5, 0.5, 0)", "slope_at_300_K_meV_per_K": -0.32, "zero_point_shift_meV": -234, "shift_at_300_K_meV": -284}, "frohlich_coupling": {"hole": 5.9, "electron": 3.5}, "frohlich_binding_meV": {"hole": 379, "electron": 223}, "frohlich_mass_m_e": {"hole": 3.3, "electron": 1.1}, "mean_electronic_permittivity": 3.7, "mean_static_permittivity": 19.6, "mean_polar_phonon_meV": 64, "mean_phonon_meV": 35, "rms_displacement_along_one_axis_pm": {"Li": {"0 K": 11.8, "300 K": 22.1}, "O": {"0 K": 6.3, "300 K": 10.5}, "Sr": {"0 K": 3.9, "300 K": 7.9}, "Ta": {"0 K": 2.8, "300 K": 6.4}}}, "ground_state": {"method": "r²SCAN", "program": "our DFT code", "energy_above_hull_meV_per_atom": 0, "band_gap_eV": 4.35, "band_gap_with_spin_orbit_eV": 4.34, "magnetic_order": "none"}, "notes_on_the_results": {"notes": ["The expansion changes the volume by +0.87% at 0 K and +2.12% at 300 K, by which temperature it has changed a by +0.60% and c by +0.91%.", "That would move the gap by −4 meV at 0 K and −12 meV at 300 K, with a slope of −0.039 meV/K.", "A check by a second learned potential gave no usable result.", "With that expansion the gap's shifts at 0 and 300 K would be −564 and −677 meV, with a slope of −0.744 meV/K. Those totals are too unsure to be among the values, and the shifts at a fixed lattice aren't those of a real crystal.", "Halving that mesh moves the shifts at 0 and 300 K by 8 and 8 meV, and the slope by 0.01 meV/K.", "A hole couples so strongly that it may well trap itself, which this theory leaves out.", "Li moves so far that anharmonicity, which is left out, probably matters at 300 K.", "In a first supercell, of 44 atoms, a phonon branch came out imaginary or nearly so between the calculated wave vectors, so the run was repeated in one of 88 atoms, whose result this is.", "In the first supercell the gap's shifts at a fixed lattice, at 0 and 300 K, were −557 and −659 meV, with a slope of −0.687 meV/K, and may be far off.", "In VASP's runs for the vibrations, the gap between the wave vectors of the ground state's edges is 4.35 eV before any shift."]}, "run_times": {"this_property": ["Our DFT code, r²SCAN single point, 5 runs (22 atoms): from 6 s (32 k-points) to 29 s (128 k-points) on 4 vCPUs, summing to 2.0 min.", "Our DFT code, r²SCAN DFPT permittivity and Born charges with their ground state (22 atoms, 32 k-points, further k-points of its own for the field's response): 22 s on 16 vCPUs (AMD EPYC).", "The learned potential PET-OMAD, relaxation, and quasi-harmonic phonons in supercells (22-atom unit cell): 4.7 min on 4 vCPUs (AMD EPYC).", "Our DFT code, r²SCAN single point with band energies, 8 runs (22 atoms, 32 k-points): from 9 s (bands at 3 k-points) to 23 s (bands at 24 k-points) on 4 vCPUs, summing to 2.1 min.", "The learned potential PET-MAD, relaxation, and quasi-harmonic phonons in supercells (22-atom unit cell): 4.7 min on 4 vCPUs (AMD EPYC).", "The learned potential PET-OMat, relaxation, and quasi-harmonic phonons in supercells (22-atom unit cell): 3.2 min on 4 vCPUs (AMD EPYC)."]}}